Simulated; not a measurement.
{"formula": "HfZr2Pd4P4", "space_group": "Pm", "property": "band gap", "method": {"name": "HSE06, without phonons or spin–orbit coupling, but for the values that name the coupling", "program": "dft", "known_error": "In our tests HSE06 closed several narrow gaps, of up to 0.3 eV, and an optical one of 0.75 eV. A zero can also be false where the real crystal has a lower symmetry."}, "values": {"band_gap_eV": 0.0, "band_gap_with_spin_orbit_eV": 0.0}, "structure": {"cell": {"a": 6.524, "b": 3.799, "c": 7.456, "beta": 90.37}, "sites": [["Hf", "1a", 0, 0, 0], ["Zr", "1b", 0.0694, 0.5, 0.3691], ["Zr", "1b", 0.5665, 0.5, 0.5168], ["Pd", "1a", 0.3867, 0, 0.2393], ["Pd", "1a", 0.891, 0, 0.6284], ["Pd", "1b", 0.1784, 0.5, 0.7506], ["Pd", "1b", 0.6811, 0.5, 0.1219], ["P", "1a", 0.2874, 0, 0.5591], ["P", "1a", 0.7795, 0, 0.3122], ["P", "1b", 0.2778, 0.5, 0.0614], ["P", "1b", 0.7731, 0.5, 0.8133]], "relaxed_in": "r²SCAN", "starting_structure": "a calculated one from the Open Quantum Materials Database"}, "ground_state": {"method": "r²SCAN", "program": "dft", "energy_above_hull_meV_per_atom": 11, "band_gap_eV": 0.0, "band_gap_with_spin_orbit_eV": 0.0, "magnetic_order": "none"}, "notes_on_the_results": {"notes": ["The valence and conduction bands overlap, by at least 0.49 eV.", "When HSE06 is made self-consistent with spin–orbit coupling, any gap is still under 0.05 eV."]}, "run_times": {"this_property": ["HSE06 single point with band energies (11 atoms, 105 k-points, bands at 13 k-points): 47 s on 16 vCPUs (AMD EPYC).", "HSE06+SOC single point with band energies (11 atoms, 105 k-points, bands at 5 k-points): 4.1 min on 32 vCPUs (AMD EPYC).", "Together these used 2.4 vCPU-hours."]}}